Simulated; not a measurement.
{"formula": "PrCu3Ru4O12", "space_group": "Im-3", "property": "orbital make-up of the electronic states", "method": {"name": "r²SCAN+U (U = 3 eV on Cu), with Löwdin's projections of the states", "program": "our DFT code", "known_error": "In our tests on eleven compounds of Cr to Ni, VASP's U, which acts on other orbitals than our DFT code's, gave the d states 1 to 9 points more of the valence edge, in one made the lowest empty state another band's, and moved the d states' centre up by up to 0.4 eV and the anion's p down by up to 0.6 in the five where those were compared, while another choice of orbitals often changes a share by 10 to 60% of itself."}, "notes": ["Our DFT code projects the states on free atoms' orbitals, made orthogonal by Löwdin's method, and our own script averages over energy, so counts and shares are approximate.", "A shell's centre is the mean energy of the middle 80% of its filled states, over all its element's atoms, and its marks are the means around their 10% and 90% points. Its count includes its share of the bonds, so a formally empty shell has one too.", "What a shell has below the lowest energy that is counted, as in the 2s bands of N, O and F, is left out, so its count can be short.", "Energies are from the Fermi level, and states are counted down to −12 eV. A shell may have gaps between its marks, so its centre is a mean and needn't be a level. Weight in a distant band can pull a mark far out, and the centre too.", "The U lowers the filled states of the shell that it acts on and raises the empty ones, so these figures depend on its size.", "Densities of states are of both spins, and are converged to about 5%, except beside narrow peaks and in dips. Those at the Fermi level are averaged over about 0.1 eV, so beside a steep edge they take in its tail.", "The rest of the states lies in shells that aren't named, such as most elements' outer s, or in no orbital, as between the atoms. Most metals' empty p shells aren't projected on, so their neighbours' counts and shares take in part of that weight.", "The d shell of Pr is wide enough to take in part of the neighbours' states, so its weight in the filled states and at the Fermi level can be too high.", "The remaining notes are on the crystal's structure and ground state.", "Pr is calculated as trivalent, with its 4f electrons held in the core, so their moment and levels are left out. Its PAW file is pslibrary's, regenerated with an added f projector that was set by agreement with VASP.", "r²SCAN+U can choose the wrong magnetic order, or give one to a crystal that really has none."], "caution": "The crystal's structure or ground state is in some doubt; see the notes after the results.", "values": {"filled_shells": {"Pr 5d": {"electrons_per_atom": 1.2, "centre_eV": -4.97, "lower_mark_eV": -7.4, "upper_mark_eV": -2.0}, "Cu 3d": {"electrons_per_atom": 9.3, "centre_eV": -4.06, "lower_mark_eV": -6.5, "upper_mark_eV": -2.5}, "Ru 4d": {"electrons_per_atom": 6.0, "centre_eV": -3.64, "lower_mark_eV": -7.5, "upper_mark_eV": -0.5}, "O 2p": {"electrons_per_atom": 4.9, "centre_eV": -4.89, "lower_mark_eV": -7.4, "upper_mark_eV": -1.9}}, "states_at_the_fermi_level_per_eV_per_atom": 0.28, "mean_states_per_eV_per_atom_in_ranges_from_the_fermi_level": {"−1.5 to 0 eV": 0.46, "−0.3 to 0 eV": 0.31, "0 to 0.3 eV": 0.31, "0 to 1.5 eV": 0.32}, "shares_at_the_fermi_level_percent": {"Ru 4d": 71, "O 2p": 23, "Cu 3d": 2, "Pr 5d": 1, "the rest": 4}, "states_at_the_fermi_level_per_eV_per_atom_of_its_element": {"Pr 5d": 0.059, "Cu 3d": 0.04, "Ru 4d": 0.98, "O 2p": 0.11}}, "structure": {"cell": {"a": 7.49}, "sites": [["Pr", "2a", 0, 0, 0], ["Cu", "6b", 0, 0.5, 0.5], ["Ru", "8c", 0.25, 0.25, 0.25], ["O", "24g", 0, 0.175, 0.3043]], "relaxed_in": "r²SCAN+U (U = 3 eV on Cu)", "starting_structure": "a calculated one from the Materials Project"}, "ground_state": {"method": "r²SCAN+U", "program": "our DFT code", "energy_above_hull_meV_per_atom": 18, "magnetic_order_without_4f_moments": "ferrimagnetic", "kind_of_order_is_decided_in_this_method": false}, "notes_on_the_results": {"notes": ["Within 1.5 eV of the Fermi level the density of states, per eV and atom and averaged over about 0.1 eV, is highest (0.76) at −0.50 eV. It stays above half of that from −1.23 to −0.33 eV. Within 1.5 eV of the Fermi level it is lowest (0.10) at +1.15 eV.", "The remaining notes are on the crystal's structure and ground state.", "The magnetic order is undecided, since the lowest states are too close to rank with confidence.", "The electrons with a U may settle in several states, and this is the lowest that a search found in this cell.", "The crystal comes out as a metal with its U, which suits insulators: a U favours moments, and an order of charges or orbitals that would open a gap can be missed.", "The ground state leaves out spin–orbit coupling, which is strong on Ru, and can change or remove the moments, and with them the order and any gap."]}, "run_times": {"this_property": ["Our DFT code, r²SCAN+U single point with density of states (20 atoms, 7×7×7 k-mesh, 13×13×13 k-mesh for the density of states, spin-polarised): 2.5 min on 16 vCPUs (AMD EPYC)."]}}